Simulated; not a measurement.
{"formula": "HgZn2S3", "space_group": "Fdd2", "property": "point defect", "of": {"defect": "N on S's site", "site": ["S", "16b", 0.0012, 0.2584, 0.1338]}, "method": {"name": "r²SCAN supercell at one k-point, searched from several starting structures in PBEsol, corrected for its size, and set against HSE06's band edges", "program": "VASP 6.6.1, with our DFT code for the band edges and the permittivity, and pydefect 0.10.1 for the correction", "known_error": "Twenty-four acceptors' levels were 0.26 eV from measured ones on average, and mostly too deep; formation energies were 0.5 eV off for Schottky and Frenkel pairs, nearly all in halides, and a like calculation of neutral oxygen vacancies was 0.8 eV off."}, "notes": ["N₂ is taken as no richer than at 1000 K and 1 bar, and all else is at 0 K.", "Only the nearest neighbours are listed, so longer bonds may be left out.", "The remaining notes are on the crystal's structure and ground state.", "The gap in r²SCAN is typically 20 to 30% too narrow, by our tests."], "caution": "Some of these results are doubtful; see the notes after them.", "structure": {"cell": {"a": 7.88, "b": 23.652, "c": 11.056}, "sites": [["Hg", "16b", 0.0033, 0.1707, 0], ["Zn", "8a", 0, 0, 0.4993], ["Zn", "8a", 0, 0, 0.9994], ["Zn", "16b", 0.0003, 0.165, 0.4996], ["S", "16b", 0.0012, 0.2584, 0.1338], ["S", "16b", 0.0161, 0.4207, 0.6224], ["S", "16b", 0.0174, 0.0824, 0.617]], "relaxed_in": "r²SCAN", "starting_structure": "a calculated one from the Alexandria database"}, "values": {"host_band_gap_eV": 2.11, "stable_charges": null, "transition_levels": [{"charges": "+2/+1", "above_valence_band_eV": null, "below_conduction_band_eV": null}, {"charges": "+1/-1", "above_valence_band_eV": null, "below_conduction_band_eV": null}], "formation_energy_with_fermi_level_at_valence_band_top_eV": {"+3": 3.49, "+2": 3.45, "+1": null, "-1": 4.56}, "formation_energy_with_fermi_level_in_mid_gap_eV": 3.51, "growth_for_these_energies": {"favours_the_defect": "most", "chemical_potentials_from_elements_at_0_K_eV": {"N": -1.03, "S": -0.48}, "in_equilibrium_with": ["the phases into which the crystal would decompose, in its place", "elemental Hg", "N₂ gas at 1000 K and 1 bar", "solid HgS from the Materials Project"]}, "unpaired_electrons": {"+2": 1, "+1": 0, "-1": 0}}, "ground_state": {"method": "r²SCAN", "program": "our DFT code", "energy_above_hull_meV_per_atom": 21, "magnetic_order": "none"}, "notes_on_the_results": {"notes": ["Charges from +3 to −1 were calculated, in a supercell of 72 atoms whose images lie 11.1 Å apart. There, at one mean-value k-point, away from Γ, VASP relaxed 19 defect structures with PBEsol, and then, with r²SCAN, the best at each charge that the defect held. A relaxation stops, often at its first step in the second functional, once it is predicted to gain under 4 meV more in the first or 8 meV in the second, and that gain is counted. One that runs out of steps may have up to 50 meV left. The size correction (after Kumagai and Oba) uses a static permittivity of 11.5 to 12.2 by axis. Of three sites it is on the one that is lowest at a charge of −1, by 0.00 and 0.00 eV in PBEsol. Its other charges were started only there, and on another site its levels may differ.", "Aligned by the mean electrostatic potential, HSE06's valence-band top lies 0.41 eV below r²SCAN's, and its conduction-band bottom 0.23 eV above r²SCAN's, whose gap is 1.47 eV with the supercell's settings. These values leave out spin–orbit coupling, which hardly changes the ground state's gap. Unless it is said below, a deep level stays put while those edges move, so its depth changes by that edge's shift.", "At a charge of −1, it has 3 Zn at 1.96 Å and 1 Hg at 2.19 Å, where S had 3 Zn at 2.35 Å and 1 Hg at 2.55 Å. At a charge of +2, with one unpaired electron and 67% of the atoms' spin on one N, it has 1 S at 1.65 Å and 2 Zn at 2.03 Å, where S had 3 Zn at 2.35 Å and 1 Hg at 2.55 Å (of which 1 Hg is now 3.96 Å away and 1 Zn is now 3.06 Å away), and lies 0.8 Å off the site, and one S atom has moved 1.7 Å towards the defect's site.", "At a charge of +1 it or the atoms near it can rearrange, but the best such structure that was found misses being stable by 0.22 eV where it comes nearest: it has 1 S at 1.80 Å and 3 Zn at 2.03 to 2.07 Å, where S had 3 Zn at 2.35 Å and 1 Hg at 2.55 Å (of which 1 Hg is now 3.88 Å away), and lies 0.8 Å off the site, and one S atom has moved 1.3 Å towards the defect's site.", "These energies put the crystal 21 meV per atom above its competing phases of other formulas, which is within the functional's error, so it is taken as level with them, which narrows the chemical potentials' range or fixes them.", "The closed shell at a charge of +1 came out unstable beside a stable open one, from whose structure it wasn't started. So a lower form or spin of it may have been missed, and its energy and levels aren't settled.", "These numbers aren't settled, and are only for information. The charges that came out stable are +2 and −1. With the Fermi level at the valence-band top, the formation energy came out at 4.04 eV at a charge of +1. Counted from the valence-band top, the runs put the level (+2/−1) at 0.37 eV."]}, "run_times": {"this_property": ["Our DFT code, r²SCAN single point (24 atoms, 25 k-points): 24 s on 4 vCPUs (AMD EPYC).", "Our DFT code, HSE06 single point (24 atoms, 32 k-points): 2.3 min on 32 vCPUs (AMD EPYC).", "Our DFT code, r²SCAN single point with band energies (24 atoms, 48 k-points, bands at 4 k-points): 37 s on 4 vCPUs (AMD EPYC).", "Our DFT code, r²SCAN DFPT Γ-point phonons, permittivity and Born charges with their ground state (24 atoms, 48 k-points, further k-points of its own for the field's response): 6.1 min on 16 vCPUs (AMD EPYC).", "pydefect, finite-size charge corrections, 27 runs: 2 to 4 s each on 4 vCPUs, summing to 73 s.", "Its runs, timed or not, include those on the perfect crystal, and any on an element, but not those behind its hull of competing phases."]}}